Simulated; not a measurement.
{"formula": "Ba4InO", "space_group": "Cmcm", "property": "Bader charges", "method": {"name": "r²SCAN+rVV10, with Bader's analysis of the density", "program": "our DFT code", "known_error": "In our tests on over 100 crystals, our DFT code's and VASP's mean charges of an element differed by 0.01 e in the median, and by about 0.3 e at most, in perchlorates, where our DFT code's match a calculation with all the electrons."}, "notes": ["Sites are numbered by element in the order of the structure's list, and are given only where an element's atoms differ by 0.05 e or more.", "A Bader charge is not an oxidation state: in a salt it's usually smaller, and in an alloy it also counts how the atoms share the space.", "Our own script averages the atoms' charges, and gives any maximum of the density on a bond between two like atoms of a non-metal or metalloid to those atoms.", "Electrons between the atoms, as in an electride, count as an atom's unless the density has a maximum there.", "The remaining notes are on the crystal's structure and ground state.", "r²SCAN+rVV10 can give a metal moments that are too large, or that the real one lacks, and can choose the wrong order."], "structure": {"cell": {"a": 5.581, "b": 20.223, "c": 7.759}, "sites": [["Ba", "4a", 0, 0, 0], ["Ba", "4c", 0, 0.4165, 0.25], ["Ba", "8f", 0, 0.1831, 0.0014], ["In", "4c", 0, 0.605, 0.25], ["O", "4c", 0, 0.9062, 0.25]], "relaxed_in": "r²SCAN+rVV10", "starting_structure": "a calculated one from the Alexandria database"}, "values": {"mean_charges_e": {"Ba": 0.92, "In": -2.2, "O": -1.49}, "charges_of_unlike_sites_e": {"Ba1": 1.09, "Ba2": 0.79, "Ba3": 0.9}, "mean_basin_volumes_Å3": {"Ba": 35.2, "In": 61.9, "O": 16.2}}, "ground_state": {"method": "r²SCAN+rVV10", "program": "our DFT code", "energy_above_hull_meV_per_atom": 27, "magnetic_order": "ferromagnetic", "kind_of_order_is_decided_in_this_method": false}, "run_times": {"this_property": ["Our DFT code, r²SCAN+rVV10 single point with Bader charges (12 atoms, 216 k-points, spin-polarised): 58 s on 16 vCPUs (AMD EPYC)."]}}